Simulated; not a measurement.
{"formula": "Sr2YCu2FeO7", "space_group": "Ima2", "property": "refractive index and optical absorption", "method": {"name": "r²SCAN+U by independent particles, moved to HSE06's gap, without excitons, local fields, phonons or spin–orbit coupling", "program": "dft", "known_error": "We have no test on magnets, and in our tests on 54 other crystals with direct gaps over 1.2 eV, it missed the refractive index measured below the gap by 3% on average."}, "notes": ["HSE06 can hold up moments and open a false gap in a compound that is really a metal, as many with one d electron or a mixed valence are.", "The onsets share the error of HSE06's gap. In our tests on 44 magnetic insulators of 3d metals, HSE06 missed the measured gap, mostly an edge of absorption, by 0.7 eV on average, and was usually too wide.", "Coordinates of k are in the reciprocal axes of the conventional cell.", "The remaining notes are on the crystal's structure and ground state.", "r²SCAN binds monovalent Cu in oxides too weakly against divalent Cu and the metal, by about 0.1 eV for each Cu atom in our test against measurement. So it makes Cu₂O unstable against CuO and Cu, though the real one is stable.", "r²SCAN+U can choose the wrong magnetic order, or give one to a crystal that really has none."], "caution": "Some of these results are doubtful; see the notes after them.", "structure": {"cell": {"a": 22.99, "b": 5.452, "c": 5.377}, "sites": [["Sr", "8c", 0.1499, 0.0134, 0], ["Y", "4a", 0, 0, 0.0032], ["Cu", "8c", 0.0713, 0.5004, 0.0035], ["Fe", "4b", 0.25, 0.5669, 0.9555], ["O", "4b", 0.25, 0.6138, 0.6028], ["O", "8c", 0.0615, 0.2471, 0.251], ["O", "8c", 0.0644, 0.748, 0.2558], ["O", "8c", 0.1743, 0.0394, 0.5213]], "relaxed_in": "r²SCAN+U (U = 2.5 eV on Fe)", "starting_structure": "a calculated one from the Materials Project"}, "values": {"refractive_index_at_long_wavelengths": 2.18, "electronic_permittivity": 4.77, "refractive_index_at_589_nm": 2.35, "refractive_index_at_589_nm_by_polarisation": {"along a": 2.04, "along b": 2.49, "along c": 2.48}, "birefringence_at_long_wavelengths": 0.292, "birefringence_at_589_nm": 0.45, "abbe_number": 7.3, "onset_of_direct_absorption_at_1_per_μm_eV": 3.18, "onset_above_band_gap_eV": 0.37, "onset_of_direct_absorption_at_10_per_μm_eV": 3.24, "direct_absorption_at_589_nm_per_μm": 0, "efficiency_of_an_ideal_solar_cell_0.5_μm_thick_by_direct_absorption_percent": 2.6}, "ground_state": {"method": "r²SCAN+U", "program": "dft", "energy_above_hull_meV_per_atom": 7, "magnetic_order": "antiferromagnetic"}, "notes_on_the_results": {"notes": ["Every transition is moved up by 1.96 eV, which makes the least direct gap 3.16 eV, as in HSE06. The band gap in HSE06 is 2.81 eV, and without phonons nothing is absorbed between the two.", "The transition across r²SCAN+U's least direct gap, at the zone-boundary point k = (0, 0.5, 0.5), is forbidden or nearly so: its Kane energy 2|p|²/m is under 0.01 eV. No transition at that point up to 3.0 eV higher has a mean Kane energy of 1 eV. But absorption is strong just above that gap, so the transition across the least direct gap doesn't describe the edge.", "Some polarisation reaches 1 per μm at 3.18 eV, and at 3.28 eV all of them do, a spread of 0.10 eV. By axis, it is first reached at 3.28 eV along a, 3.18 eV along b and 3.18 eV along c.", "Up to 10 eV, the mean ε₂, smoothed by 0.1 eV, has peaks of 11 at 3.4 eV, 2.8 at 5.7 eV, 2.9 at 6.7 eV and 3.0 at 7.4 eV.", "Sunlight (AM1.5G) offers 3.0 mA/cm² above the band gap of 2.81 eV, of which a film 500 nm thick on a mirror, with no reflection at its front, absorbs 1.1 by direct transitions. With only the radiative loss of a perfect absorber with that gap, a film's efficiency would be 2.6%. With so indirect a gap a real film also absorbs with a phonon's help, as silicon does, and could be far more efficient. That is as uncertain as the absorption near the edge.", "The shift exceeds the gap that it corrects, so the strength of the absorption near the edge is uncertain. Where that absorption is strong, the index is uncertain too, even at long wavelengths. In a magnet one shift for all transitions is crude, and those within an ion's own shell, which colour many such crystals, are missing.", "The remaining notes are on the crystal's structure and ground state.", "Learned potentials relaxed some other structures of this formula and put them higher, and DFT didn't calculate them, so one may still be lower.", "The crystal has moments on Cu, which has no U, and in our tests on such compounds the gap in r²SCAN+U was typically a third of HSE06's."]}, "run_times": {"this_property": ["HSE06 single point with band energies (26 atoms, 25 k-points, bands at 6 k-points, spin-polarised): 1.9 min on 16 vCPUs (AMD EPYC).", "r²SCAN+U single point with independent-particle optics (26 atoms, 147 k-points, 242 bands, k·p interpolation between the k-points, spin-polarised): 4.0 min on 16 vCPUs (AMD EPYC).", "r²SCAN+U single point with independent-particle optics (26 atoms, 147 k-points, 1 k-point for the optics, 73 empty bands, spin-polarised): 2.5 min on 16 vCPUs (AMD EPYC).", "Together these used 2.2 vCPU-hours."]}}